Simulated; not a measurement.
{"formula": "EuCm3V4O16", "space_group": "C222", "property": "effective masses", "method": {"name": "r²SCAN without spin–orbit coupling or phonons, as the bare bands' conductivity masses, averaged over each edge's carriers at 300 K", "program": "The DFT code and BoltzTraP2 26.3.1"}, "notes": ["A carrier's mass is the harmonic mean over directions.", "The distance to the next band is the least at one k-point, among the states within 0.1 eV of the edge.", "A density-of-states mass is that of one band with both spins which would hold as many carriers.", "The moments are held in their order, which a real crystal may have lost at 300 K. Another order, even of nearly the same energy, can halve or double a heavy mass.", "Values are capped at 50 mₑ. A heavier mass is only rough, and the interpolation's noise can make it far too light.", "The calculated cell is nearly 2 copies of a smaller one. That folds the bands, so the next band can be the same one, brought from another wavevector.", "In reality an actinide's 5f bands are much changed by spin–orbit coupling and by correlation, which are left out, so the figures for any edge that is made of them are only a rough guide.", "The remaining notes are on the crystal's structure and ground state.", "Nearly all the compounds of Cm from which the hull is built are copies of like elements' compounds, so a missing competing phase is likelier than usual.", "r²SCAN puts Eu's filled 4f levels too high, which narrows the gap of a compound of divalent Eu or closes it, and its volume can be 5% too small. It also binds trivalent Eu too weakly, by about 0.6 eV for each Eu atom beyond its usual error, in our test against measurement.", "The ground state's two gaps alone don't show whether spin–orbit coupling has inverted the bands.", "Beside the open 4f shell of trivalent Ce, Eu or Yb, the gap in r²SCAN usually opens at the 4f levels, and was 4 to 8 times too narrow in our tests on five oxides.", "With spin–orbit coupling a gap in r²SCAN is usually too narrow, unless the bands are inverted, so it needn't be nearer the real one than the gap without.", "r²SCAN can choose the wrong magnetic order, or give one to a crystal that really has none."], "caution": "Some of these results are doubtful; see the notes after them.", "values": {"electron_mass_mₑ": "over 50", "electron_masses_by_direction_mₑ": {"along a": 27, "along b": "over 50", "along c": "over 50"}, "electron_density_of_states_mass_mₑ": 15, "effective_density_of_conduction_states_at_300_K_per_cm3": 1.5e+21, "distance_to_the_next_conduction_band_of_its_spin_eV": 2.42, "distance_to_the_conduction_bottom_of_the_other_spin_eV": 2.53, "hole_mass_mₑ": 12, "hole_masses_by_direction_mₑ": {"along a": 5.2, "along b": 38, "along c": 47}, "hole_density_of_states_mass_mₑ": 13, "effective_density_of_valence_states_at_300_K_per_cm3": 1.2e+21, "distance_to_the_next_valence_band_of_its_spin_eV": 0.0, "distance_to_the_valence_top_of_the_other_spin_eV": 0.02}, "structure": {"cell": {"a": 6.401, "b": 10.299, "c": 10.314}, "sites": [["Eu", "2a", 0, 0, 0], ["Cm", "2c", 0.5, 0, 0.5], ["Cm", "4k", 0.25, 0.25, 0.2489], ["V", "2b", 0, 0.5, 0], ["V", "2d", 0, 0, 0.5], ["V", "4k", 0.25, 0.25, 0.7513], ["O", "8l", 0.0809, 0.3408, 0.6603], ["O", "8l", 0.0803, 0.1591, 0.8416], ["O", "8l", 0.1704, 0.4092, 0.0898], ["O", "8l", 0.1694, 0.0908, 0.4094]], "relaxed_in": "r²SCAN", "starting_structure": "a guess, made by putting other elements into another crystal's structure, with its cell estimated from like compounds, by learned potentials and a fit to DFT's volumes"}, "ground_state": {"method": "r²SCAN", "program": "dft", "energy_above_hull_meV_per_atom": 0, "magnetic_order": "ferrimagnetic", "kind_of_order_is_decided_in_this_method": false}, "notes_on_the_results": {"notes": ["Spin–orbit coupling, which is left out, takes much of r²SCAN's gap, so the real masses may be far from these, and even several times lighter.", "Electrons: 26.8 mₑ along a, 120 along b and 6900 along c, with a harmonic mean of 66. Their density-of-states mass, that of one band with both spins which would hold as many carriers as all their valleys do, is 15.5 mₑ. At the edge's own wavevector, the next band of its spin lies 3.14 eV higher. Among the states within 0.1 eV of the edge, that vertical distance falls to about 2.42 eV. The other spin's edge lies about 2.53 eV higher.", "Two bands of one spin meet at the valence top, to within 5 meV.", "The gap of these bands, 0.21 eV, is well under HSE06's, 3.01, so their edges may be other states than the real ones, or have other shapes.", "The remaining notes are on the crystal's structure and ground state.", "Its Eu has a moment of about 6 μB, which marks it as trivalent, or nearly so. The real trivalent ion has no moment in its ground state, since its orbital moment, which is left out here, cancels its spin. r²SCAN also puts its one empty majority-spin 4f level at or just above the Fermi level, which closes any real gap or makes it far too narrow.", "The magnetic order is undecided, since the lowest states are too close to rank with confidence.", "The gap depends on the order: in r²SCAN and on the same k-points, another state, with opposed spins and no net moment, has a gap that is 0.06 eV narrower."], "on_the_method": {"known_error": "We have no test on magnets or on bands as narrow as its electrons' and holes', whose masses depend strongly on the functional, and whose real carriers often hop as small polarons."}}, "run_times": {"this_property": ["r²SCAN single point with band energies, 8 runs (24 atoms, 120 k-points, spin-polarised): from 2.2 min (bands at 1 k-point) to 6.4 min (bands at 172 k-points) on 16 vCPUs (Intel Xeon), summing to 32 min.", "BoltzTraP2, band interpolation and Boltzmann transport (24 atoms, 22 bands, 185 irreducible k-points): 9 s on 4 vCPUs (AMD EPYC).", "Together these used 8.5 vCPU-hours."]}}